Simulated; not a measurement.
{"formula": "InF3", "space_group": "Im-3", "property": "effective masses", "method": {"name": "r²SCAN without spin–orbit coupling or phonons, as the bare bands' conductivity masses, averaged over each edge's carriers at 300 K", "program": "The DFT code and BoltzTraP2 26.3.1", "known_error": "We have no test on bands as narrow as its holes', whose masses depend strongly on the functional, and whose real carriers often hop as small polarons, while in our tests the electrons' masses of 12 semiconductors were 8% off HSE06's."}, "notes": ["The distance to the next band is the least at one k-point, among the states within 0.1 eV of the edge.", "The remaining notes are on the crystal's structure and ground state.", "The gap of a halide in r²SCAN is typically 25 to 35% too narrow, by our tests."], "values": {"electron_mass_mₑ": 0.5, "electron_density_of_states_mass_mₑ": 0.5, "effective_density_of_conduction_states_at_300_K_per_cm3": 8.8e+18, "conduction_bottom_at": "Γ", "distance_to_the_next_conduction_band_eV": 4.15, "hole_mass_mₑ": 3.6, "hole_density_of_states_mass_mₑ": 15, "effective_density_of_valence_states_at_300_K_per_cm3": 1.5e+21, "valence_top_at": "Γ", "distance_to_the_next_valence_band_eV": 0.0}, "structure": {"cell": {"a": 8.01}, "sites": [["In", "8c", 0.25, 0.25, 0.25], ["F", "24g", 0, 0.1986, 0.2932]], "relaxed_in": "r²SCAN", "starting_structure": "a calculated one from the Open Quantum Materials Database"}, "ground_state": {"method": "r²SCAN", "program": "dft", "energy_above_hull_meV_per_atom": 7, "magnetic_order": "none"}, "notes_on_the_results": {"notes": ["Three bands meet at the valence top, to within 5 meV.", "The remaining notes are on the crystal's structure and ground state.", "The crystal lies 7 meV per atom above another structure of this formula, a measured one (COD 1535574) in space group R-3c."]}, "run_times": {"this_property": ["r²SCAN single point with band energies, 2 runs (16 atoms, 32 k-points): 6 s (bands at 1 k-point) and 9 s (bands at 18 k-points) on 4 vCPUs (AMD EPYC).", "r²SCAN single point with band energies, 4 runs (16 atoms, 32 k-points): from 7 s (bands at 112 k-points) to 21 s (bands at 320 k-points) on 16 vCPUs (AMD EPYC), summing to 54 s.", "BoltzTraP2, band interpolation and Boltzmann transport (16 atoms, 18 bands, 355 irreducible k-points): 9 s on 4 vCPUs (Intel Xeon).", "Together these used 16 vCPU-minutes."]}}